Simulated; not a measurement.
{"material": "amorphous SiO₂/largely crystalline HfO₂ with an oxide layer of 50% Ta and 50% Y", "family": "dipole layers between amorphous silica and largely crystalline hafnia", "design": {"dopant": "Y", "codopant": "Ta", "share": 50}, "added_cations_1e14_per_cm2": {"Ta": 3.63, "Y": 3.63}, "method": "Learned potentials made this structure. NEP89 quenched the two films, and PET-MAD relaxed them, and then, with every mass set to 25 u, melted the middle of the stack at 5000 K, held it at 3200 K for 4.5 ps, cooled it to 1400 K in 9 ps and then to 100 K, and relaxed it. r²SCAN at 500 eV (PAW, Γ point, dipole correction) then relaxed it for up to 12 steps, towards 0.12 eV/Å. Atoms tagged 0 stayed where the potentials put them, and those tagged 2 moved as one body. The undoped stacks' and crystalline oxides' values were calculated beforehand in the DFT code, with the same PAW files. A threshold shift is the vacuum step of a blank, which is the same stack with a layer of HfO₂, less this stack's.", "check_against_measurements": "This method missed its check: for six elements, differences between mean shifts were 0.32 V off, where 0.25 was allowed and predicting no change gives 0.44. That supports a large change's direction, and not its size. The other quantities are unchecked. Measured with Y alone, in other stacks: −0.14 V for 0.1 nm of its oxide, and −0.22 V for 0.7 nm (Zheng et al., IEEE Transactions on Electron Devices, 2022).", "limits": "There is no silicon channel, gate metal or fixed charge, and the layer was put at the interface by hand. The potentials have no explicit long-range electrostatics. PET-MAD's energies favour large dipoles more than r²SCAN's do, so it probably exaggerates differences between layers. The slab's free faces can set its gap. The melt's height is fixed by an assumed volume for each oxide, which the added thickness mostly repeats.", "note": "This is one small glass. Its step scatters from glass to glass by 0.6 to 1.2 V, depending on the layer, so only the mean of many is a prediction. A state's shares are as the DFT code divides it among the atoms, and another division would give other shares.", "zero_of_the_shifts": "The blank only adds HfO₂ to HfO₂, which should shift nothing, yet its vacuum step lies 0.26 ± 0.05 V from that of the stack with no layer, for an unknown cause. So the zero of these shifts is unsure by about that much, and those from the blank were mostly more negative than the measured ones. This layer's mean shift is negative from the blank and positive from the stack with no layer, so the calculation doesn't show which way it moves a threshold.", "threshold_shift_of_all_cells_V": {"mean": -0.255, "standard_error": 0.076, "cells": 125, "mean_from_the_stack_with_no_layer": 0.014}, "r2SCAN": {"vacuum_step_hafnia_less_silica_eV": -1.562, "slab_gap_eV": 4.19, "highest_filled_state_shares": {"O": 0.95, "Si": 0.01, "Hf": 0.03, "Y": 0.01, "Ta": 0.0}, "lowest_empty_state_shares": {"O": 0.4, "Si": 0.0, "Hf": 0.53, "Y": 0.01, "Ta": 0.06}, "threshold_shift_V": -0.046, "largest_force_left_eV_per_angstrom": 0.102, "dopants": {"Ta": {"effective_coordination_number": 5.04, "oxygen_bond_angstrom": 1.937, "share_of_its_oxygens_on_Si": 0.29, "share_of_its_oxygens_on_Hf": 0.57}, "Y": {"effective_coordination_number": 5.6, "oxygen_bond_angstrom": 2.271, "share_of_its_oxygens_on_Si": 0.33, "share_of_its_oxygens_on_Hf": 0.58}}, "Si_O_Si_bridges": 41, "oxygens_on_one_Si": 14, "O_O_bonds": 0}, "structure_from_the_learned_potentials": {"cell_angstrom": [10.5, 10.5, 29.0], "elements": "O O O Si O Si O Si O O O Si Si O Si O Si O O Si O O O Si Si O O O Si Si O Si O Si O Si O Si O Si O O Si O Si O O O O Si O O O O O O O O O O Si O Si O Si O O O O O Si O Hf Hf O Hf O O O O O O Hf O Hf Hf O Hf O Hf O O O O O Hf Hf Hf O O Hf O Hf O O O O Hf Hf O O O Hf O O O Hf O O Hf O O O Hf O O O O O O Hf O Hf O O O Hf O O Hf O O Hf O O O O O O O Y O Ta O O O O Y Y O Ta O O O Y O Ta Ta", "tags": "111010011010001111101001000000111001010101100100101101010011110010001110222112122122121111221112111212121121212122121122212221212111212212121221111111111111111111111111", "positions_angstrom": [[2.654, 5.635, 9.767], [2.309, 2.449, 9.439], [4.451, 0.648, 9.685], [3.048, 6.274, 8.306], [5.594, 5.582, 9.428], [3.704, 4.766, 5.841], [3.866, 1.414, 7.352], [3.006, 1.196, 10.243], [1.304, 9.272, 14.793], [5.513, 8.206, 5.226], [8.786, 9.014, 14.493], [8.765, 9.824, 6.159], [5.03, 0.634, 8.168], [2.208, 0.648, 5.403], [2.296, 2.674, 12.862], [6.077, 8.192, 15.32], [5.625, 7.1, 8.855], [10.31, 6.564, 10.916], [8.174, 1.818, 9.824], [8.962, 6.721, 6.35], [6.916, 6.046, 11.602], [8.94, 5.704, 7.63], [10.147, 10.12, 5.315], [0.307, 5.518, 15.208], [7.987, 1.631, 8.146], [7.657, 6.452, 5.38], [0.04, 3.918, 8.787], [5.44, 9.821, 7.277], [5.764, 9.775, 5.67], [8.961, 4.293, 8.427], [5.26, 10.396, 13.926], [5.324, 8.784, 13.967], [0.119, 1.191, 8.837], [3.611, 1.467, 5.751], [2.461, 5.691, 5.238], [7.004, 7.69, 11.444], [8.666, 0.412, 7.349], [7.761, 3.091, 10.754], [1.766, 6.825, 7.485], [0.762, 10.191, 8.99], [6.324, 6.992, 7.424], [8.321, 4.409, 9.9], [2.876, 5.491, 11.379], [6.371, 1.542, 8.219], [6.106, 6.777, 5.818], [8.486, 8.318, 11.478], [8.414, 3.063, 7.497], [5.112, 5.533, 5.415], [2.051, 10.398, 9.974], [1.471, 6.856, 5.876], [6.335, 8.032, 9.968], [10.375, 9.063, 9.757], [4.819, 0.511, 5.075], [9.965, 6.703, 15.948], [8.879, 8.308, 6.755], [2.029, 4.209, 12.074], [3.632, 4.993, 7.462], [3.628, 3.132, 5.429], [2.395, 6.839, 12.062], [8.36, 3.37, 12.233], [10.093, 8.13, 11.106], [6.109, 8.306, 12.63], [1.202, 9.896, 5.821], [1.726, 8.403, 5.342], [5.796, 5.044, 10.938], [1.096, 9.805, 7.426], [4.09, 7.516, 8.505], [7.354, 10.024, 5.342], [6.182, 3.465, 10.885], [0.183, 2.683, 11.02], [0.666, 2.578, 9.519], [10.402, 6.494, 5.608], [4.097, 9.429, 23.491], [9.353, 9.424, 23.503], [5.243, 0.676, 23.925], [3.132, 9.4, 19.656], [1.674, 4.122, 20.227], [0.317, 2.424, 22.107], [1.843, 9.271, 18.11], [5.569, 5.928, 22.106], [5.239, 4.178, 23.921], [7.017, 9.843, 18.276], [4.093, 5.925, 23.491], [8.099, 2.424, 21.92], [8.243, 9.557, 19.826], [1.434, 0.676, 22.389], [6.919, 4.116, 20.235], [3.067, 5.959, 19.832], [9.666, 0.566, 16.492], [8.034, 5.832, 19.736], [0.32, 9.425, 22.108], [8.094, 5.927, 21.92], [1.794, 0.718, 20.134], [9.767, 6.12, 18.674], [4.513, 9.784, 18.08], [1.429, 7.674, 22.385], [2.795, 3.308, 16.131], [3.034, 2.401, 19.772], [7.84, 3.798, 16.294], [2.803, 0.68, 23.864], [8.399, 2.493, 19.858], [10.496, 7.67, 23.919], [0.388, 4.268, 18.546], [5.239, 7.676, 23.922], [4.415, 5.172, 11.742], [6.874, 0.724, 20.317], [8.057, 0.676, 23.882], [5.67, 4.024, 18.224], [4.094, 2.425, 23.493], [1.84, 2.672, 18.08], [2.842, 5.922, 21.902], [4.351, 4.322, 16.743], [1.43, 4.174, 22.386], [2.848, 9.436, 21.904], [9.601, 2.64, 18.046], [5.574, 9.428, 22.112], [5.086, 1.601, 14.829], [9.42, 0.757, 19.922], [2.8, 4.177, 23.86], [9.351, 2.421, 23.503], [0.314, 5.923, 22.103], [4.171, 7.574, 19.432], [8.054, 7.676, 23.877], [6.685, 4.176, 22.402], [10.496, 4.172, 23.921], [6.092, 3.12, 14.095], [2.847, 2.423, 21.903], [1.571, 6.358, 14.576], [2.8, 7.678, 23.854], [1.85, 5.88, 18.245], [0.653, 7.61, 18.336], [6.5, 5.83, 18.358], [9.348, 5.922, 23.502], [7.312, 7.703, 20.218], [8.053, 4.175, 23.876], [8.103, 9.433, 21.921], [7.838, 3.968, 14.222], [0.0, 0.673, 23.924], [4.531, 2.237, 18.366], [6.689, 0.677, 22.406], [7.028, 2.322, 18.344], [5.573, 2.426, 22.113], [6.684, 7.677, 22.403], [1.614, 7.663, 20.195], [3.116, 1.701, 11.795], [4.219, 4.335, 19.643], [3.772, 8.275, 13.929], [1.062, 1.918, 13.553], [0.485, 8.713, 12.392], [4.306, 0.601, 20.158], [10.245, 0.211, 14.279], [7.611, 5.974, 14.432], [8.249, 1.934, 16.502], [3.29, 3.116, 14.111], [9.985, 4.768, 14.03], [9.468, 4.17, 20.059], [6.457, 1.165, 16.286], [0.416, 0.582, 18.293], [5.861, 7.973, 17.672], [8.666, 2.027, 14.673], [1.923, 7.969, 13.623], [7.891, 7.697, 17.162], [9.83, 8.973, 18.824], [0.878, 4.389, 16.278], [10.229, 4.626, 11.793], [3.531, 1.53, 16.077], [8.174, 7.524, 15.361], [5.642, 0.698, 18.721]]}, "structure_after_r2SCAN": {"cell_angstrom": [10.5, 10.5, 29.0], "elements": "O O O Si O Si O Si O O O Si Si O Si O Si O O Si O O O Si Si O O O Si Si O Si O Si O Si O Si O Si O O Si O Si O O O O Si O O O O O O O O O O Si O Si O Si O O O O O Si O Hf Hf O Hf O O O O O O Hf O Hf Hf O Hf O Hf O O O O O Hf Hf Hf O O Hf O Hf O O O O Hf Hf O O O Hf O O O Hf O O Hf O O O Hf O O O O O O Hf O Hf O O O Hf O O Hf O O Hf O O O O O O O Y O Ta O O O O Y Y O Ta O O O Y O Ta Ta", "tags": "111010011010001111101001000000111001010101100100101101010011110010001110222112122122121111221112111212121121212122121122212221212111212212121221111111111111111111111111", "positions_angstrom": [[2.625, 5.647, 9.738], [2.331, 2.451, 9.342], [4.441, 0.642, 9.682], [3.048, 6.274, 8.306], [5.58, 5.564, 9.398], [3.704, 4.766, 5.841], [3.866, 1.414, 7.352], [2.986, 1.201, 10.178], [1.292, 9.544, 14.552], [5.513, 8.206, 5.226], [8.777, 9.264, 14.258], [8.765, 9.824, 6.159], [5.03, 0.634, 8.168], [2.208, 0.648, 5.403], [2.256, 2.847, 12.695], [6.095, 8.494, 15.153], [5.616, 7.083, 8.838], [10.397, 6.605, 10.742], [8.183, 1.835, 9.821], [8.962, 6.721, 6.35], [6.894, 6.01, 11.589], [8.94, 5.704, 7.63], [10.147, 10.12, 5.315], [0.268, 5.792, 14.985], [7.987, 1.631, 8.146], [7.657, 6.452, 5.38], [0.04, 3.918, 8.787], [5.44, 9.821, 7.277], [5.764, 9.775, 5.67], [8.961, 4.293, 8.427], [5.308, 10.588, 13.531], [5.328, 8.997, 13.772], [0.104, 1.227, 8.823], [3.611, 1.467, 5.751], [2.461, 5.691, 5.238], [7.008, 7.655, 11.389], [8.666, 0.412, 7.349], [7.718, 3.105, 10.725], [1.766, 6.825, 7.485], [0.733, 10.222, 8.956], [6.324, 6.992, 7.424], [8.301, 4.424, 9.88], [2.873, 5.631, 11.336], [6.371, 1.542, 8.219], [6.106, 6.777, 5.818], [8.5, 8.233, 11.418], [8.414, 3.063, 7.497], [5.112, 5.533, 5.415], [2.02, 10.408, 9.943], [1.471, 6.856, 5.876], [6.352, 8.009, 9.927], [10.285, 9.126, 9.671], [4.819, 0.511, 5.075], [10.038, 7.033, 15.796], [8.879, 8.308, 6.755], [1.964, 4.394, 12.003], [3.632, 4.993, 7.462], [3.628, 3.132, 5.429], [2.513, 7.057, 11.924], [8.372, 3.422, 12.158], [10.088, 8.146, 10.983], [6.115, 8.324, 12.533], [1.202, 9.896, 5.821], [1.726, 8.403, 5.342], [5.755, 5.032, 10.909], [1.096, 9.805, 7.426], [4.09, 7.516, 8.505], [7.354, 10.024, 5.342], [6.14, 3.454, 10.821], [0.342, 2.67, 11.049], [0.702, 2.586, 9.5], [10.402, 6.494, 5.608], [4.026, 9.583, 23.105], [9.282, 9.578, 23.117], [5.172, 0.83, 23.539], [2.986, 9.516, 19.29], [1.605, 4.278, 19.849], [0.246, 2.578, 21.72], [1.733, 9.407, 17.713], [5.498, 6.082, 21.72], [5.168, 4.333, 23.534], [6.939, 10.038, 17.908], [4.022, 6.079, 23.104], [8.028, 2.578, 21.534], [8.167, 9.705, 19.44], [1.363, 0.83, 22.002], [6.857, 4.258, 19.855], [2.989, 6.116, 19.442], [9.488, 0.66, 16.222], [7.922, 5.979, 19.349], [0.249, 9.58, 21.722], [8.024, 6.082, 21.533], [1.706, 0.867, 19.764], [9.685, 6.264, 18.356], [4.412, 9.903, 17.765], [1.358, 7.829, 21.998], [2.626, 3.324, 15.716], [2.992, 2.607, 19.373], [7.377, 3.969, 16.126], [2.732, 0.835, 23.478], [8.311, 2.667, 19.505], [10.425, 7.824, 23.532], [0.316, 4.441, 18.205], [5.168, 7.83, 23.536], [4.383, 5.205, 11.704], [6.778, 0.851, 19.97], [7.986, 0.83, 23.496], [5.655, 4.135, 17.601], [4.023, 2.579, 23.107], [1.748, 2.788, 17.706], [2.771, 6.076, 21.515], [4.204, 4.362, 16.269], [1.36, 4.328, 22.0], [2.777, 9.591, 21.517], [9.486, 2.834, 17.668], [5.503, 9.583, 21.725], [5.012, 1.8, 14.412], [9.314, 0.921, 19.543], [2.729, 4.331, 23.473], [9.28, 2.576, 23.117], [0.243, 6.077, 21.717], [4.113, 7.72, 19.098], [7.983, 7.83, 23.49], [6.614, 4.33, 22.016], [10.425, 4.327, 23.534], [6.091, 3.319, 13.735], [2.776, 2.578, 21.516], [1.578, 6.584, 14.394], [2.729, 7.832, 23.468], [1.743, 6.071, 17.871], [0.499, 7.747, 17.806], [6.361, 5.96, 17.992], [9.278, 6.076, 23.116], [7.18, 7.86, 19.819], [7.982, 4.329, 23.49], [8.032, 9.588, 21.534], [7.74, 4.232, 14.082], [-0.07, 0.827, 23.537], [4.484, 2.385, 17.979], [6.618, 0.831, 22.019], [6.942, 2.379, 18.013], [5.502, 2.58, 21.726], [6.613, 7.831, 22.017], [1.574, 7.841, 19.826], [3.01, 1.738, 11.724], [4.114, 4.498, 19.146], [3.781, 8.503, 13.828], [1.119, 2.277, 13.694], [0.48, 8.782, 12.221], [4.191, 0.772, 19.823], [10.213, 0.447, 14.102], [7.572, 6.246, 14.347], [8.126, 2.06, 16.266], [3.423, 3.278, 13.777], [9.886, 5.144, 13.795], [9.402, 4.319, 19.71], [6.394, 1.332, 15.844], [0.343, 0.716, 17.99], [5.791, 8.118, 17.489], [8.774, 2.464, 14.566], [1.941, 8.185, 13.45], [7.882, 7.855, 16.995], [9.79, 9.12, 18.524], [0.75, 4.578, 15.981], [10.189, 4.692, 11.626], [3.473, 1.599, 15.684], [8.088, 7.828, 15.181], [5.513, 0.83, 18.415]]}, "run_times": ["melt and quench of 2 cells with the learned potential PET-MAD, 64 runs (168 atoms): 2,266 to 6,217 s each on 4 vCPUs (AMD EPYC, Intel Xeon).", "r²SCAN relaxation, 128 runs (168 atoms): 132 to 744 s each on 16 vCPUs (AMD EPYC, Intel Xeon).", "HSE06 single point, 4 runs (168 atoms): 416 to 631 s each on 16 vCPUs (AMD EPYC)."]}